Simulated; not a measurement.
{"material": "amorphous Zr₀.₈Si₀.₂O₂ on 4H-SiC", "family": "amorphous insulators on GaN and silicon carbide", "design": {"channel": "4H-SiC", "host": "Zr", "guest": "Si", "share": 0.2, "nitrogen": 0}, "what": "one periodic stack of amorphous Zr₀.₈Si₀.₂O₂ and 4H-SiC(0001), with two interfaces", "formula": "Zr24C120H24O72Si126", "method": "Quenched from the melt with the learned potential PET-MAD, and partly relaxed in r²SCAN with the channel's inner planes held. The barriers use this stack's line-up, HSE06 edges for the channel, and dielectric-dependent PBE0 edges for the vibrating glass. The channel is two mirrored halves, whose backs are capped with hydrogen and face each other across a gap.", "check_against_measurements": {"summary": "Barriers for holes were compared with 18 photoemission values from three groups, mostly of simple oxides on GaN. A change of insulator within one group's values was 0.63 eV off, against 1.03 eV for predicting no change, but among the metal oxides alone it was hardly better than predicting no change. Barriers for electrons failed the same check (1.6 eV off, no better than no change), and oxynitrides, the interface's own dipole and the other properties are unchecked.", "properties": {"barrier for holes": {"bar": "missed, with an error in a change of 0.63 eV, where 0.5 was allowed and predicting no change gives 1.03", "least_change_taken_as_resolved": "0.65 eV"}}, "failed": {"barrier for electrons": "an error in a change of 1.63 eV, against a bar of 0.50 and 1.60 for predicting no change"}}, "known_limit": "Against 12 measured cases on GaN and SiC, ten of this method's conduction edges were within about 0.8 eV, as often high as low. MgO's was about 3 eV too low, and that of an oxide of Al and Ti 1.5 eV too high. So a change in the barrier for electrons between insulators was no better than predicting none.", "caveats": ["By our own rule, a cell is partly crystallised if its cations' strongest Bragg peak is over half a perfect crystal's. Glassy ones have 0.15 to 0.4 of it, and some lie between.", "The hybrid's gaps of these glasses can miss those of real films by about 2 eV either way. Silica's is 9.9 eV against a measured 8.9 (Afanas'ev and Stesmans, 2000), and MgO's barriers on GaN are 2.3 eV for holes and 0.1 for electrons, against a measured 1.2 and 2.8 (Supardan and colleagues, 2019)."], "quench_ps": 13.8, "partly_crystallised": false, "strongest_bragg_peak_of_the_cations": 0.338, "barriers_ev": {"electrons": 0.66, "holes": 2.304}, "r2scan_gap_at_one_k_point_ev": 2.868, "largest_force_left_ev_angstrom": 0.029, "structure_from_learned_potential": {"lattice_angstrom": [[9.228, 5.328, 0.0], [-9.228, 5.328, 0.0], [0.0, 0.0, 44.056]], "sites_fractional": [["Si", 0.0033, 0.4976, 0.6231], ["Si", 0.1664, 0.8315, 0.6201], ["Si", 0.0021, 0.9997, 0.6244], ["Si", 0.1626, 0.3285, 0.6222], ["Si", 0.3315, 0.665, 0.6232], ["Si", 0.3354, 0.1669, 0.6214], ["Si", 0.5012, 0.5, 0.6228], ["Si", 0.6705, 0.8345, 0.6229], ["Si", 0.5005, 0.9998, 0.6214], ["Si", 0.6692, 0.3338, 0.6229], ["Si", 0.8342, 0.6679, 0.623], ["Si", 0.8335, 0.1652, 0.6223], ["C", 0.167, 0.664, 0.6074], ["C", 0.3349, 0.0007, 0.6072], ["C", 0.1664, 0.1646, 0.6083], ["C", 0.3319, 0.4978, 0.6092], ["C", 0.5008, 0.8312, 0.6089], ["C", 0.5024, 0.3342, 0.6083], ["C", 0.6669, 0.6665, 0.6083], ["C", 0.8364, 0.9996, 0.6085], ["C", 0.6674, 0.1668, 0.6079], ["C", 0.8365, 0.5011, 0.6094], ["C", 0.9994, 0.8342, 0.6083], ["C", 0.9993, 0.3312, 0.6078], ["Si", 0.1666, 0.6657, 0.5649], ["Si", 0.3338, 0.0004, 0.5646], ["Si", 0.1659, 0.1659, 0.5652], ["Si", 0.333, 0.4997, 0.5654], ["Si", 0.5, 0.8326, 0.5653], ["Si", 0.5006, 0.3337, 0.5651], ["Si", 0.6666, 0.6668, 0.5653], ["Si", 0.8342, 0.9998, 0.5654], ["Si", 0.6668, 0.1669, 0.5651], ["Si", 0.8341, 0.5003, 0.5656], ["Si", 0.9993, 0.8338, 0.5652], ["Si", 0.9998, 0.3329, 0.565], ["C", 0.1667, 0.5, 0.5507], ["C", 0.3333, 0.8333, 0.5507], ["C", 0.1667, 1.0, 0.5507], ["C", 0.3333, 0.3333, 0.5507], ["C", 0.5, 0.6667, 0.5507], ["C", 0.5, 0.1667, 0.5507], ["C", 0.6667, 0.5, 0.5507], ["C", 0.8333, 0.8333, 0.5507], ["C", 0.6667, 1.0, 0.5507], ["C", 0.8333, 0.3333, 0.5507], ["C", 0.0, 0.6667, 0.5507], ["C", 0.0, 0.1667, 0.5507], ["Si", 0.1667, 0.5, 0.5077], ["Si", 0.3333, 0.8333, 0.5077], ["Si", 0.1667, 1.0, 0.5077], ["Si", 0.3333, 0.3333, 0.5077], ["Si", 0.5, 0.6667, 0.5077], ["Si", 0.5, 0.1667, 0.5077], ["Si", 0.6667, 0.5, 0.5077], ["Si", 0.8333, 0.8333, 0.5077], ["Si", 0.6667, 1.0, 0.5077], ["Si", 0.8333, 0.3333, 0.5077], ["Si", 0.0, 0.6667, 0.5077], ["Si", 0.0, 0.1667, 0.5077], ["C", 0.1667, 0.6667, 0.4934], ["C", 0.3333, 0.0, 0.4934], ["C", 0.1667, 0.1667, 0.4934], ["C", 0.3333, 0.5, 0.4934], ["C", 0.5, 0.8333, 0.4934], ["C", 0.5, 0.3333, 0.4934], ["C", 0.6667, 0.6667, 0.4934], ["C", 0.8333, 0.0, 0.4934], ["C", 0.6667, 0.1667, 0.4934], ["C", 0.8333, 0.5, 0.4934], ["C", 0.0, 0.8333, 0.4934], ["C", 0.0, 0.3333, 0.4934], ["Si", 0.1667, 0.6667, 0.4506], ["Si", 0.3333, 0.0, 0.4506], ["Si", 0.1667, 0.1667, 0.4506], ["Si", 0.3333, 0.5, 0.4506], ["Si", 0.5, 0.8333, 0.4506], ["Si", 0.5, 0.3333, 0.4506], ["Si", 0.6667, 0.6667, 0.4506], ["Si", 0.8333, 0.0, 0.4506], ["Si", 0.6667, 0.1667, 0.4506], ["Si", 0.8333, 0.5, 0.4506], ["Si", 0.0, 0.8333, 0.4506], ["Si", 0.0, 0.3333, 0.4506], ["C", 1.0, 0.5, 0.4364], ["C", 0.1667, 0.8333, 0.4364], ["C", 0.0, 0.0, 0.4364], ["C", 0.1667, 0.3333, 0.4364], ["C", 0.3333, 0.6667, 0.4364], ["C", 0.3333, 0.1667, 0.4364], ["C", 0.5, 0.5, 0.4364], ["C", 0.6667, 0.8333, 0.4364], ["C", 0.5, 1.0, 0.4364], ["C", 0.6667, 0.3333, 0.4364], ["C", 0.8333, 0.6667, 0.4364], ["C", 0.8333, 0.1667, 0.4364], ["Si", 1.0, 0.5, 0.3934], ["Si", 0.1667, 0.8333, 0.3934], ["Si", 0.0, 0.0, 0.3934], ["Si", 0.1667, 0.3333, 0.3934], ["Si", 0.3333, 0.6667, 0.3934], ["Si", 0.3333, 0.1667, 0.3934], ["Si", 0.5, 0.5, 0.3934], ["Si", 0.6667, 0.8333, 0.3934], ["Si", 0.5, 1.0, 0.3934], ["Si", 0.6667, 0.3333, 0.3934], ["Si", 0.8333, 0.6667, 0.3934], ["Si", 0.8333, 0.1667, 0.3934], ["C", 0.1667, 0.6667, 0.3791], ["C", 0.3333, 0.0, 0.3791], ["C", 0.1667, 0.1667, 0.3791], ["C", 0.3333, 0.5, 0.3791], ["C", 0.5, 0.8333, 0.3791], ["C", 0.5, 0.3333, 0.3791], ["C", 0.6667, 0.6667, 0.3791], ["C", 0.8333, 0.0, 0.3791], ["C", 0.6667, 0.1667, 0.3791], ["C", 0.8333, 0.5, 0.3791], ["C", 0.0, 0.8333, 0.3791], ["C", 0.0, 0.3333, 0.3791], ["H", 0.1667, 0.6667, 0.3548], ["H", 0.3333, 0.0, 0.3548], ["H", 0.1667, 0.1667, 0.3548], ["H", 0.3333, 0.5, 0.3548], ["H", 0.5, 0.8333, 0.3548], ["H", 0.5, 0.3333, 0.3548], ["H", 0.6667, 0.6667, 0.3548], ["H", 0.8333, 0.0, 0.3548], ["H", 0.6667, 0.1667, 0.3548], ["H", 0.8333, 0.5, 0.3548], ["H", 0.0, 0.8333, 0.3548], ["H", 0.0, 0.3333, 0.3548], ["Si", 0.9999, 0.5039, 0.9993], ["Si", 0.1634, 0.8371, 0.9986], ["Si", 0.9993, 0.0046, 1.0], ["Si", 0.1644, 0.3396, 0.0006], ["Si", 0.3315, 0.6702, 0.9995], ["Si", 0.335, 0.1749, 0.0002], ["Si", 0.4945, 0.5045, 0.0026], ["Si", 0.6657, 0.833, 0.9996], ["Si", 0.5017, 0.0004, 1.0], ["Si", 0.6624, 0.3374, 0.9998], ["Si", 0.8341, 0.6732, 1.0], ["Si", 0.8315, 0.1686, 0.0004], ["C", 0.1661, 0.6717, 0.0137], ["C", 0.3329, 0.0036, 0.0127], ["C", 0.1662, 0.1715, 0.0138], ["C", 0.3285, 0.5041, 0.0153], ["C", 0.4995, 0.8331, 0.0144], ["C", 0.4989, 0.3383, 0.0154], ["C", 0.6665, 0.6688, 0.0147], ["C", 0.8311, 0.0007, 0.0141], ["C", 0.6652, 0.1709, 0.0138], ["C", 0.8321, 0.5034, 0.013], ["C", 0.9999, 0.8382, 0.0142], ["C", 0.9975, 0.3365, 0.0145], ["Si", 0.1668, 0.6677, 0.0567], ["Si", 0.333, 0.0003, 0.0565], ["Si", 0.1666, 0.1674, 0.057], ["Si", 0.3321, 0.5008, 0.0577], ["Si", 0.4999, 0.8329, 0.0571], ["Si", 0.4999, 0.3339, 0.0577], ["Si", 0.667, 0.6674, 0.0574], ["Si", 0.8327, 0.9997, 0.057], ["Si", 0.6664, 0.1675, 0.0569], ["Si", 0.8331, 0.5005, 0.0566], ["Si", 0.0001, 0.8341, 0.057], ["Si", 0.9996, 0.3341, 0.0571], ["C", 0.1667, 0.5, 0.0713], ["C", 0.3333, 0.8333, 0.0713], ["C", 0.1667, 1.0, 0.0713], ["C", 0.3333, 0.3333, 0.0713], ["C", 0.5, 0.6667, 0.0713], ["C", 0.5, 0.1667, 0.0713], ["C", 0.6667, 0.5, 0.0713], ["C", 0.8333, 0.8333, 0.0713], ["C", 0.6667, 1.0, 0.0713], ["C", 0.8333, 0.3333, 0.0713], ["C", 0.0, 0.6667, 0.0713], ["C", 0.0, 0.1667, 0.0713], ["Si", 0.1667, 0.5, 0.1143], ["Si", 0.3333, 0.8333, 0.1143], ["Si", 0.1667, 1.0, 0.1143], ["Si", 0.3333, 0.3333, 0.1143], ["Si", 0.5, 0.6667, 0.1143], ["Si", 0.5, 0.1667, 0.1143], ["Si", 0.6667, 0.5, 0.1143], ["Si", 0.8333, 0.8333, 0.1143], ["Si", 0.6667, 1.0, 0.1143], ["Si", 0.8333, 0.3333, 0.1143], ["Si", 0.0, 0.6667, 0.1143], ["Si", 0.0, 0.1667, 0.1143], ["C", 0.1667, 0.6667, 0.1286], ["C", 0.3333, 0.0, 0.1286], ["C", 0.1667, 0.1667, 0.1286], ["C", 0.3333, 0.5, 0.1286], ["C", 0.5, 0.8333, 0.1286], ["C", 0.5, 0.3333, 0.1286], ["C", 0.6667, 0.6667, 0.1286], ["C", 0.8333, 0.0, 0.1286], ["C", 0.6667, 0.1667, 0.1286], ["C", 0.8333, 0.5, 0.1286], ["C", 0.0, 0.8333, 0.1286], ["C", 0.0, 0.3333, 0.1286], ["Si", 0.1667, 0.6667, 0.1715], ["Si", 0.3333, 0.0, 0.1715], ["Si", 0.1667, 0.1667, 0.1715], ["Si", 0.3333, 0.5, 0.1715], ["Si", 0.5, 0.8333, 0.1715], ["Si", 0.5, 0.3333, 0.1715], ["Si", 0.6667, 0.6667, 0.1715], ["Si", 0.8333, 0.0, 0.1715], ["Si", 0.6667, 0.1667, 0.1715], ["Si", 0.8333, 0.5, 0.1715], ["Si", 0.0, 0.8333, 0.1715], ["Si", 0.0, 0.3333, 0.1715], ["C", 1.0, 0.5, 0.1856], ["C", 0.1667, 0.8333, 0.1856], ["C", 0.0, 0.0, 0.1856], ["C", 0.1667, 0.3333, 0.1856], ["C", 0.3333, 0.6667, 0.1856], ["C", 0.3333, 0.1667, 0.1856], ["C", 0.5, 0.5, 0.1856], ["C", 0.6667, 0.8333, 0.1856], ["C", 0.5, 1.0, 0.1856], ["C", 0.6667, 0.3333, 0.1856], ["C", 0.8333, 0.6667, 0.1856], ["C", 0.8333, 0.1667, 0.1856], ["Si", 1.0, 0.5, 0.2286], ["Si", 0.1667, 0.8333, 0.2286], ["Si", 0.0, 0.0, 0.2286], ["Si", 0.1667, 0.3333, 0.2286], ["Si", 0.3333, 0.6667, 0.2286], ["Si", 0.3333, 0.1667, 0.2286], ["Si", 0.5, 0.5, 0.2286], ["Si", 0.6667, 0.8333, 0.2286], ["Si", 0.5, 1.0, 0.2286], ["Si", 0.6667, 0.3333, 0.2286], ["Si", 0.8333, 0.6667, 0.2286], ["Si", 0.8333, 0.1667, 0.2286], ["C", 0.1667, 0.6667, 0.2429], ["C", 0.3333, 0.0, 0.2429], ["C", 0.1667, 0.1667, 0.2429], ["C", 0.3333, 0.5, 0.2429], ["C", 0.5, 0.8333, 0.2429], ["C", 0.5, 0.3333, 0.2429], ["C", 0.6667, 0.6667, 0.2429], ["C", 0.8333, 0.0, 0.2429], ["C", 0.6667, 0.1667, 0.2429], ["C", 0.8333, 0.5, 0.2429], ["C", 0.0, 0.8333, 0.2429], ["C", 0.0, 0.3333, 0.2429], ["H", 0.1667, 0.6667, 0.2672], ["H", 0.3333, 0.0, 0.2672], ["H", 0.1667, 0.1667, 0.2672], ["H", 0.3333, 0.5, 0.2672], ["H", 0.5, 0.8333, 0.2672], ["H", 0.5, 0.3333, 0.2672], ["H", 0.6667, 0.6667, 0.2672], ["H", 0.8333, 0.0, 0.2672], ["H", 0.6667, 0.1667, 0.2672], ["H", 0.8333, 0.5, 0.2672], ["H", 0.0, 0.8333, 0.2672], ["H", 0.0, 0.3333, 0.2672], ["Zr", 0.8042, 0.7958, 0.6925], ["O", 0.2822, 0.3377, 0.7883], ["O", 0.673, 0.3368, 0.6597], ["O", 0.1727, 0.8302, 0.6564], ["O", 0.8352, 0.6908, 0.9626], ["O", 0.6602, 0.8176, 0.9618], ["O", 0.6886, 0.849, 0.6605], ["Zr", 0.4081, 0.4465, 0.8278], ["O", 0.6608, 0.9975, 0.9003], ["O", 0.0201, 0.4849, 0.66], ["O", 0.2914, 0.1826, 0.8354], ["O", 0.2014, 0.0018, 0.8997], ["Zr", 0.5018, 0.1813, 0.8326], ["O", 0.8528, 0.5007, 0.7752], ["Si", 0.3604, 0.011, 0.9003], ["O", 0.9136, 0.2666, 0.8994], ["Zr", 0.5531, 0.7899, 0.7454], ["O", 0.1682, 0.6772, 0.7094], ["O", 0.008, 0.2061, 0.8518], ["O", 0.1571, 0.6574, 0.7743], ["Zr", 0.1089, 0.4337, 0.8511], ["O", 0.1459, 0.8302, 0.9612], ["O", 0.9674, 0.7948, 0.724], ["Zr", 0.3217, 0.4647, 0.9278], ["O", 0.163, 0.3503, 0.9632], ["O", 0.5529, 0.6575, 0.8344], ["Zr", 0.5332, 0.8674, 0.9312], ["O", 0.1917, 0.5274, 0.9063], ["O", 0.0107, 0.0252, 0.7953], ["Zr", 0.7898, 0.1242, 0.8677], ["O", 0.8405, 0.1651, 0.9639], ["Zr", 0.3124, 0.8555, 0.7913], ["O", 0.5827, 0.3948, 0.8271], ["Zr", 0.9807, 0.5793, 0.7387], ["O", 0.3323, 0.1714, 0.6588], ["O", 0.8209, 0.471, 0.7104], ["Zr", 0.6753, 0.0264, 0.6894], ["O", 0.318, 0.4061, 0.7045], ["Si", 0.4959, 0.277, 0.941], ["O", 0.3836, 0.603, 0.7584], ["Zr", 0.2209, 0.1266, 0.7903], ["O", 0.987, 0.5368, 0.8555], ["O", 0.2495, 0.9878, 0.7083], ["O", 0.1963, 0.2597, 0.9135], ["Zr", 0.1447, 0.1485, 0.8727], ["O", 0.7193, 0.2366, 0.8397], ["O", 0.9971, 0.395, 0.8099], ["O", 0.3528, 0.2015, 0.9632], ["O", 0.3439, 0.8582, 0.9129], ["O", 0.4714, 0.8999, 0.7627], ["Si", 0.5861, 0.8143, 0.8213], ["O", 0.0063, 0.9313, 0.853], ["O", 0.2845, 0.389, 0.8648], ["Zr", 0.1944, 0.1747, 0.6871], ["O", 0.1168, 0.0961, 0.7311], ["O", 0.8762, 0.6769, 0.8254], ["O", 0.4878, 0.8489, 0.7065], ["O", 0.6412, 0.3405, 0.9625], ["Zr", 0.6568, 0.6314, 0.9334], ["Si", 0.4921, 0.4805, 0.6963], ["Zr", 0.1874, 0.4828, 0.7755], ["O", 0.3282, 0.6708, 0.9614], ["O", 0.2688, 0.5373, 0.8209], ["O", 0.5152, 0.988, 0.9639], ["O", 0.4981, 0.9937, 0.6588], ["O", 0.4652, 0.8587, 0.8219], ["O", 0.5122, 0.4107, 0.9194], ["Zr", 0.8652, 0.863, 0.818], ["O", 0.7597, 0.9335, 0.7186], ["Si", 0.6732, 0.3369, 0.6966], ["Si", 0.119, 0.9432, 0.7327], ["O", 0.8136, 0.7447, 0.9057], ["O", 0.1509, 0.316, 0.6602], ["Zr", 0.0408, 0.7558, 0.8581], ["O", 0.8302, 0.6828, 0.6599], ["O", 0.5012, 0.6652, 0.9149], ["O", 0.0433, 0.7207, 0.9055], ["O", 0.5385, 0.3626, 0.7067], ["Zr", 0.3149, 0.8585, 0.6878], ["Zr", 0.1649, 0.4969, 0.6896], ["O", 0.3999, 0.0893, 0.7946], ["O", 0.0031, 0.0117, 0.9625], ["Zr", 0.9992, 0.8735, 0.9275], ["O", 0.5058, 0.5048, 0.6598], ["O", 0.8244, 0.1558, 0.6591], ["O", 0.4309, 0.0505, 0.8672], ["O", 0.48, 0.5124, 0.9661], ["O", 0.7354, 0.9329, 0.8408], ["O", 0.3186, 0.6596, 0.6611], ["O", 0.0664, 0.4326, 0.7341], ["O", 0.6067, 0.639, 0.7118], ["Zr", 0.8426, 0.4569, 0.8182], ["Zr", 0.1524, 0.6601, 0.9327], ["O", 0.2027, 0.8302, 0.8322], ["O", 0.171, 0.9263, 0.7663], ["O", 0.0115, 0.5157, 0.9624], ["O", 0.4784, 0.1478, 0.9198], ["O", 0.6724, 0.8223, 0.7889], ["Zr", 0.9871, 0.1919, 0.9326], ["O", 0.9644, 0.0301, 0.9048], ["O", 0.6534, 0.1851, 0.7087], ["O", 0.0122, 0.0072, 0.6634]]}, "structure_after_r2scan": {"lattice_angstrom": [[9.228, 5.328, 0.0], [-9.228, 5.328, 0.0], [0.0, 0.0, 44.056]], "sites_fractional": [["Si", 0.0026, 0.4961, 0.6224], ["Si", 0.1665, 0.83, 0.62], ["Si", 0.0021, 0.9983, 0.6238], ["Si", 0.1625, 0.327, 0.6217], ["Si", 0.3313, 0.6634, 0.6226], ["Si", 0.3353, 0.1659, 0.621], ["Si", 0.501, 0.4981, 0.6224], ["Si", 0.6705, 0.8329, 0.6225], ["Si", 0.5004, 0.9984, 0.6212], ["Si", 0.6687, 0.332, 0.6225], ["Si", 0.8338, 0.6659, 0.6223], ["Si", 0.8331, 0.1637, 0.622], ["C", 0.1667, 0.6629, 0.6071], ["C", 0.3347, 0.9994, 0.6072], ["C", 0.1665, 0.1636, 0.608], ["C", 0.3321, 0.4965, 0.609], ["C", 0.5008, 0.8301, 0.6087], ["C", 0.5024, 0.333, 0.6081], ["C", 0.6663, 0.6648, 0.6081], ["C", 0.8363, 0.9985, 0.6082], ["C", 0.667, 0.1654, 0.6078], ["C", 0.8358, 0.4993, 0.609], ["C", 0.9997, 0.8325, 0.608], ["C", 0.9989, 0.3295, 0.6075], ["Si", 0.1665, 0.6654, 0.5647], ["Si", 0.3339, 0.0003, 0.5646], ["Si", 0.1659, 0.1657, 0.565], ["Si", 0.3329, 0.4994, 0.5654], ["Si", 0.5, 0.8323, 0.5653], ["Si", 0.5006, 0.3334, 0.5651], ["Si", 0.6665, 0.6665, 0.5652], ["Si", 0.8343, 0.9997, 0.5652], ["Si", 0.6667, 0.1665, 0.565], ["Si", 0.834, 0.5, 0.5655], ["Si", 0.9995, 0.8335, 0.5651], ["Si", 0.9996, 0.3325, 0.5649], ["C", 0.1667, 0.5, 0.5507], ["C", 0.3333, 0.8333, 0.5507], ["C", 0.1667, 1.0, 0.5507], ["C", 0.3333, 0.3333, 0.5507], ["C", 0.5, 0.6667, 0.5507], ["C", 0.5, 0.1667, 0.5507], ["C", 0.6667, 0.5, 0.5507], ["C", 0.8333, 0.8333, 0.5507], ["C", 0.6667, 1.0, 0.5507], ["C", 0.8333, 0.3333, 0.5507], ["C", 0.0, 0.6667, 0.5507], ["C", 0.0, 0.1667, 0.5507], ["Si", 0.1667, 0.5, 0.5077], ["Si", 0.3333, 0.8333, 0.5077], ["Si", 0.1667, 1.0, 0.5077], ["Si", 0.3333, 0.3333, 0.5077], ["Si", 0.5, 0.6667, 0.5077], ["Si", 0.5, 0.1667, 0.5077], ["Si", 0.6667, 0.5, 0.5077], ["Si", 0.8333, 0.8333, 0.5077], ["Si", 0.6667, 1.0, 0.5077], ["Si", 0.8333, 0.3333, 0.5077], ["Si", 0.0, 0.6667, 0.5077], ["Si", 0.0, 0.1667, 0.5077], ["C", 0.1667, 0.6667, 0.4934], ["C", 0.3333, 0.0, 0.4934], ["C", 0.1667, 0.1667, 0.4934], ["C", 0.3333, 0.5, 0.4934], ["C", 0.5, 0.8333, 0.4934], ["C", 0.5, 0.3333, 0.4934], ["C", 0.6667, 0.6667, 0.4934], ["C", 0.8333, 0.0, 0.4934], ["C", 0.6667, 0.1667, 0.4934], ["C", 0.8333, 0.5, 0.4934], ["C", 0.0, 0.8333, 0.4934], ["C", 0.0, 0.3333, 0.4934], ["Si", 0.1667, 0.6667, 0.4506], ["Si", 0.3333, 0.0, 0.4506], ["Si", 0.1667, 0.1667, 0.4506], ["Si", 0.3333, 0.5, 0.4506], ["Si", 0.5, 0.8333, 0.4506], ["Si", 0.5, 0.3333, 0.4506], ["Si", 0.6667, 0.6667, 0.4506], ["Si", 0.8333, 0.0, 0.4506], ["Si", 0.6667, 0.1667, 0.4506], ["Si", 0.8333, 0.5, 0.4506], ["Si", 0.0, 0.8333, 0.4506], ["Si", 0.0, 0.3333, 0.4506], ["C", 1.0, 0.5, 0.4364], ["C", 0.1667, 0.8333, 0.4364], ["C", 0.0, 0.0, 0.4364], ["C", 0.1667, 0.3333, 0.4364], ["C", 0.3333, 0.6667, 0.4364], ["C", 0.3333, 0.1667, 0.4364], ["C", 0.5, 0.5, 0.4364], ["C", 0.6667, 0.8333, 0.4364], ["C", 0.5, 1.0, 0.4364], ["C", 0.6667, 0.3333, 0.4364], ["C", 0.8333, 0.6667, 0.4364], ["C", 0.8333, 0.1667, 0.4364], ["Si", 1.0, 0.5, 0.3934], ["Si", 0.1667, 0.8333, 0.3934], ["Si", 0.0, 0.0, 0.3934], ["Si", 0.1667, 0.3333, 0.3934], ["Si", 0.3333, 0.6667, 0.3934], ["Si", 0.3333, 0.1667, 0.3934], ["Si", 0.5, 0.5, 0.3934], ["Si", 0.6667, 0.8333, 0.3934], ["Si", 0.5, 1.0, 0.3934], ["Si", 0.6667, 0.3333, 0.3934], ["Si", 0.8333, 0.6667, 0.3934], ["Si", 0.8333, 0.1667, 0.3934], ["C", 0.1667, 0.6667, 0.3791], ["C", 0.3333, 0.0, 0.3791], ["C", 0.1667, 0.1667, 0.3791], ["C", 0.3333, 0.5, 0.3791], ["C", 0.5, 0.8333, 0.3791], ["C", 0.5, 0.3333, 0.3791], ["C", 0.6667, 0.6667, 0.3791], ["C", 0.8333, 0.0, 0.3791], ["C", 0.6667, 0.1667, 0.3791], ["C", 0.8333, 0.5, 0.3791], ["C", 0.0, 0.8333, 0.3791], ["C", 0.0, 0.3333, 0.3791], ["H", 0.1667, 0.6667, 0.3548], ["H", 0.3333, 0.0, 0.3548], ["H", 0.1667, 0.1667, 0.3548], ["H", 0.3333, 0.5, 0.3548], ["H", 0.5, 0.8333, 0.3548], ["H", 0.5, 0.3333, 0.3548], ["H", 0.6667, 0.6667, 0.3548], ["H", 0.8333, 0.0, 0.3548], ["H", 0.6667, 0.1667, 0.3548], ["H", 0.8333, 0.5, 0.3548], ["H", 0.0, 0.8333, 0.3548], ["H", 0.0, 0.3333, 0.3548], ["Si", 0.9994, 0.5021, 0.9993], ["Si", 0.1631, 0.8358, 0.9986], ["Si", 0.9996, 0.0034, 0.9997], ["Si", 0.1643, 0.3373, 0.0007], ["Si", 0.332, 0.669, 0.9998], ["Si", 0.3357, 0.1734, 1.0], ["Si", 0.4953, 0.5029, 0.0026], ["Si", 0.6662, 0.832, 0.9997], ["Si", 0.5019, 0.9997, 0.9999], ["Si", 0.6628, 0.3358, 0.9998], ["Si", 0.834, 0.6717, 1.0], ["Si", 0.8325, 0.168, 0.9998], ["C", 0.166, 0.6704, 0.0136], ["C", 0.333, 0.0024, 0.0125], ["C", 0.1668, 0.1699, 0.0136], ["C", 0.329, 0.5025, 0.0152], ["C", 0.4999, 0.8326, 0.0143], ["C", 0.4992, 0.3368, 0.0153], ["C", 0.6666, 0.6677, 0.0147], ["C", 0.8318, 0.0003, 0.0138], ["C", 0.6662, 0.1699, 0.0136], ["C", 0.8321, 0.5021, 0.0129], ["C", 0.9998, 0.8372, 0.0141], ["C", 0.9978, 0.3353, 0.0143], ["Si", 0.1667, 0.6675, 0.0567], ["Si", 0.333, 0.0001, 0.0564], ["Si", 0.1666, 0.167, 0.0569], ["Si", 0.332, 0.5005, 0.0576], ["Si", 0.4999, 0.8327, 0.0571], ["Si", 0.4999, 0.3336, 0.0576], ["Si", 0.667, 0.6671, 0.0574], ["Si", 0.8328, 0.9996, 0.0568], ["Si", 0.6667, 0.1674, 0.0568], ["Si", 0.833, 0.5001, 0.0566], ["Si", 0.0, 0.834, 0.0569], ["Si", 0.9995, 0.3338, 0.057], ["C", 0.1667, 0.5, 0.0713], ["C", 0.3333, 0.8333, 0.0713], ["C", 0.1667, 1.0, 0.0713], ["C", 0.3333, 0.3333, 0.0713], ["C", 0.5, 0.6667, 0.0713], ["C", 0.5, 0.1667, 0.0713], ["C", 0.6667, 0.5, 0.0713], ["C", 0.8333, 0.8333, 0.0713], ["C", 0.6667, 1.0, 0.0713], ["C", 0.8333, 0.3333, 0.0713], ["C", 0.0, 0.6667, 0.0713], ["C", 0.0, 0.1667, 0.0713], ["Si", 0.1667, 0.5, 0.1143], ["Si", 0.3333, 0.8333, 0.1143], ["Si", 0.1667, 1.0, 0.1143], ["Si", 0.3333, 0.3333, 0.1143], ["Si", 0.5, 0.6667, 0.1143], ["Si", 0.5, 0.1667, 0.1143], ["Si", 0.6667, 0.5, 0.1143], ["Si", 0.8333, 0.8333, 0.1143], ["Si", 0.6667, 1.0, 0.1143], ["Si", 0.8333, 0.3333, 0.1143], ["Si", 0.0, 0.6667, 0.1143], ["Si", 0.0, 0.1667, 0.1143], ["C", 0.1667, 0.6667, 0.1286], ["C", 0.3333, 0.0, 0.1286], ["C", 0.1667, 0.1667, 0.1286], ["C", 0.3333, 0.5, 0.1286], ["C", 0.5, 0.8333, 0.1286], ["C", 0.5, 0.3333, 0.1286], ["C", 0.6667, 0.6667, 0.1286], ["C", 0.8333, 0.0, 0.1286], ["C", 0.6667, 0.1667, 0.1286], ["C", 0.8333, 0.5, 0.1286], ["C", 0.0, 0.8333, 0.1286], ["C", 0.0, 0.3333, 0.1286], ["Si", 0.1667, 0.6667, 0.1715], ["Si", 0.3333, 0.0, 0.1715], ["Si", 0.1667, 0.1667, 0.1715], ["Si", 0.3333, 0.5, 0.1715], ["Si", 0.5, 0.8333, 0.1715], ["Si", 0.5, 0.3333, 0.1715], ["Si", 0.6667, 0.6667, 0.1715], ["Si", 0.8333, 0.0, 0.1715], ["Si", 0.6667, 0.1667, 0.1715], ["Si", 0.8333, 0.5, 0.1715], ["Si", 0.0, 0.8333, 0.1715], ["Si", 0.0, 0.3333, 0.1715], ["C", 1.0, 0.5, 0.1856], ["C", 0.1667, 0.8333, 0.1856], ["C", 0.0, 0.0, 0.1856], ["C", 0.1667, 0.3333, 0.1856], ["C", 0.3333, 0.6667, 0.1856], ["C", 0.3333, 0.1667, 0.1856], ["C", 0.5, 0.5, 0.1856], ["C", 0.6667, 0.8333, 0.1856], ["C", 0.5, 1.0, 0.1856], ["C", 0.6667, 0.3333, 0.1856], ["C", 0.8333, 0.6667, 0.1856], ["C", 0.8333, 0.1667, 0.1856], ["Si", 1.0, 0.5, 0.2286], ["Si", 0.1667, 0.8333, 0.2286], ["Si", 0.0, 0.0, 0.2286], ["Si", 0.1667, 0.3333, 0.2286], ["Si", 0.3333, 0.6667, 0.2286], ["Si", 0.3333, 0.1667, 0.2286], ["Si", 0.5, 0.5, 0.2286], ["Si", 0.6667, 0.8333, 0.2286], ["Si", 0.5, 1.0, 0.2286], ["Si", 0.6667, 0.3333, 0.2286], ["Si", 0.8333, 0.6667, 0.2286], ["Si", 0.8333, 0.1667, 0.2286], ["C", 0.1667, 0.6667, 0.2429], ["C", 0.3333, 0.0, 0.2429], ["C", 0.1667, 0.1667, 0.2429], ["C", 0.3333, 0.5, 0.2429], ["C", 0.5, 0.8333, 0.2429], ["C", 0.5, 0.3333, 0.2429], ["C", 0.6667, 0.6667, 0.2429], ["C", 0.8333, 0.0, 0.2429], ["C", 0.6667, 0.1667, 0.2429], ["C", 0.8333, 0.5, 0.2429], ["C", 0.0, 0.8333, 0.2429], ["C", 0.0, 0.3333, 0.2429], ["H", 0.1667, 0.6667, 0.2672], ["H", 0.3333, 0.0, 0.2672], ["H", 0.1667, 0.1667, 0.2672], ["H", 0.3333, 0.5, 0.2672], ["H", 0.5, 0.8333, 0.2672], ["H", 0.5, 0.3333, 0.2672], ["H", 0.6667, 0.6667, 0.2672], ["H", 0.8333, 0.0, 0.2672], ["H", 0.6667, 0.1667, 0.2672], ["H", 0.8333, 0.5, 0.2672], ["H", 0.0, 0.8333, 0.2672], ["H", 0.0, 0.3333, 0.2672], ["Zr", 0.8024, 0.7884, 0.6918], ["O", 0.2807, 0.3202, 0.7852], ["O", 0.6729, 0.3332, 0.6593], ["O", 0.1739, 0.8276, 0.6562], ["O", 0.8355, 0.6886, 0.9625], ["O", 0.6609, 0.8156, 0.9619], ["O", 0.6888, 0.8457, 0.6601], ["Zr", 0.4001, 0.4258, 0.8255], ["O", 0.6596, 0.9878, 0.9008], ["O", 0.0193, 0.4838, 0.6593], ["O", 0.2901, 0.1706, 0.8336], ["O", 0.2033, 0.0003, 0.9003], ["Zr", 0.4959, 0.1616, 0.8319], ["O", 0.8515, 0.4978, 0.7744], ["Si", 0.3601, 0.0057, 0.9008], ["O", 0.9178, 0.2575, 0.8968], ["Zr", 0.5554, 0.7821, 0.7448], ["O", 0.1687, 0.6717, 0.7089], ["O", 0.9973, 0.1815, 0.8492], ["O", 0.1557, 0.6397, 0.7726], ["Zr", 0.0935, 0.4089, 0.8469], ["O", 0.1446, 0.8272, 0.961], ["O", 0.9667, 0.7883, 0.7223], ["Zr", 0.3226, 0.4611, 0.929], ["O", 0.1624, 0.3443, 0.9631], ["O", 0.5437, 0.6362, 0.8328], ["Zr", 0.5313, 0.8613, 0.9324], ["O", 0.1947, 0.5237, 0.9082], ["O", 0.0094, 0.0007, 0.794], ["Zr", 0.7835, 0.1074, 0.8674], ["O", 0.8433, 0.1652, 0.9631], ["Zr", 0.3072, 0.836, 0.7905], ["O", 0.581, 0.3759, 0.8244], ["Zr", 0.9813, 0.5725, 0.7381], ["O", 0.3321, 0.1714, 0.6584], ["O", 0.8218, 0.4661, 0.7095], ["Zr", 0.6766, 0.0216, 0.689], ["O", 0.3176, 0.397, 0.704], ["Si", 0.4977, 0.2734, 0.9408], ["O", 0.3819, 0.5904, 0.7553], ["Zr", 0.2188, 0.1083, 0.7883], ["O", 0.9794, 0.5196, 0.8533], ["O", 0.2481, 0.9837, 0.7065], ["O", 0.1978, 0.2597, 0.912], ["Zr", 0.1418, 0.1381, 0.8722], ["O", 0.7129, 0.2177, 0.839], ["O", 0.9848, 0.375, 0.8074], ["O", 0.3541, 0.1983, 0.9627], ["O", 0.3436, 0.8543, 0.9137], ["O", 0.4688, 0.8865, 0.7621], ["Si", 0.5798, 0.7953, 0.8208], ["O", 0.0055, 0.9166, 0.8528], ["O", 0.2688, 0.3696, 0.861], ["Zr", 0.1934, 0.1677, 0.687], ["O", 0.1195, 0.0884, 0.732], ["O", 0.8662, 0.6611, 0.8258], ["O", 0.4902, 0.8441, 0.7059], ["O", 0.6424, 0.3375, 0.9623], ["Zr", 0.6576, 0.6272, 0.9333], ["Si", 0.4911, 0.4729, 0.6959], ["Zr", 0.1892, 0.4658, 0.7722], ["O", 0.3304, 0.6695, 0.9616], ["O", 0.2606, 0.5153, 0.8172], ["O", 0.5155, 0.988, 0.9637], ["O", 0.4983, 0.9903, 0.6586], ["O", 0.4583, 0.839, 0.8212], ["O", 0.5135, 0.4072, 0.9192], ["Zr", 0.8619, 0.8493, 0.8185], ["O", 0.7598, 0.9267, 0.7181], ["Si", 0.674, 0.3316, 0.696], ["Si", 0.1191, 0.9337, 0.7314], ["O", 0.8155, 0.74, 0.9056], ["O", 0.151, 0.3132, 0.6597], ["Zr", 0.0358, 0.738, 0.8576], ["O", 0.8293, 0.6786, 0.6593], ["O", 0.5013, 0.6603, 0.9151], ["O", 0.0459, 0.7155, 0.9047], ["O", 0.5391, 0.3564, 0.7063], ["Zr", 0.3157, 0.8512, 0.6872], ["Zr", 0.1619, 0.49, 0.6882], ["O", 0.3951, 0.0695, 0.7937], ["O", 0.0036, 0.01, 0.962], ["Zr", 0.0002, 0.8679, 0.9278], ["O", 0.5051, 0.5005, 0.6595], ["O", 0.8238, 0.1533, 0.6588], ["O", 0.4234, 0.0339, 0.8669], ["O", 0.4828, 0.5101, 0.966], ["O", 0.7268, 0.9132, 0.8407], ["O", 0.3176, 0.6572, 0.6605], ["O", 0.062, 0.4214, 0.7318], ["O", 0.6054, 0.6319, 0.7112], ["Zr", 0.8301, 0.4427, 0.8169], ["Zr", 0.1516, 0.6544, 0.9333], ["O", 0.1934, 0.8134, 0.8303], ["O", 0.1712, 0.9083, 0.7641], ["O", 0.009, 0.5113, 0.9624], ["O", 0.482, 0.1474, 0.9186], ["O", 0.6677, 0.8074, 0.7883], ["Zr", 0.9894, 0.1883, 0.9321], ["O", 0.9667, 0.0251, 0.9042], ["O", 0.6541, 0.1799, 0.7082], ["O", 0.0133, 0.0053, 0.6626]]}, "definitions": "The barrier for holes is the channel's valence edge less the insulator's, and that for electrons is the insulator's conduction edge less the channel's. By our own rule, the glass's valence edge passes over one filled level for every 20 anions, which in oxides usually puts it 0.2 to 0.7 eV under the highest, and with nitrogen can put it further. Its conduction edge passes over up to as many empty levels that are spread over fewer than ten atoms.", "run_times": ["r²SCAN and HSE06 on the channel's crystal (8 atoms): 8 s on 16 vCPUs (Intel Xeon).", "melt, quench and vibrations of the glass with PET-MAD, 6 runs (105 atoms): 1,976 to 2,163 s each on 4 vCPUs (AMD EPYC).", "r²SCAN relaxation of the glass in the DFT code, 6 runs (105 atoms): 172 to 545 s each on 16 vCPUs (AMD EPYC, Intel Xeon).", "levels of the glass in the DFT code, once with HSE06 and twice with dielectric-dependent PBE0, 6 runs (105 atoms): 219 to 463 s each on 16 vCPUs (AMD EPYC, Intel Xeon).", "melt and quench of the insulator on the channel with PET-MAD, 10 runs (270 atoms): 1,200 to 1,370 s each on 16 vCPUs (AMD EPYC).", "r²SCAN relaxation of the stack in the DFT code, 10 runs (366 atoms): 164 to 608 s each on 16 vCPUs (AMD EPYC, Intel Xeon)."]}